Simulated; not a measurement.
{"series": "Exchange of Me in AlMeCl2 with a co-reactant, in the gas", "what_changes": "the co-reactant", "about": "These values are gathered from the members' own records, and the series may have further members that aren't given here. A pair of members is compared in the methods that have both. The methods disagree on it if two put it in opposite orders, each by more than any stated margin, and it's otherwise too close to tell if one is within that margin. Signs are counted likewise. A percentage is null where the mean size is within the margin. Agreement between methods doesn't show that they're right.", "quantities": [{"quantity": "the reaction's enthalpy at 298 K, in kJ/mol", "methods_and_checks": ["Single points, in Gaussian bases, on PBE0-D3(BJ) structures, with shared vibrational and spin–orbit terms. CCSD(T) is in a triple-zeta basis, with MP2's correction to quadruple zeta. A member may never have been made. The check that follows covers only the members that are marked as within it. On 30 measured exchange enthalpies (nearly all the mean, per ligand, of replacing all of a centre's halides, methyls or hydrides with HF or water), ωB97M-V is off by a mean of 5 kJ/mol (11%), and passes the marks that were set beforehand."], "members": [{"member": "HF, which leaves F on the centre and gives H–Me", "note": "It's within the check.", "ωB97M-V": -159.3, "PBE0-D3(BJ)": -151.8, "r²SCAN-D4": -166.4, "ωB97M(2)": -160.8, "CCSD(T)": -165.9}, {"member": "NH3, which leaves NH2 on the centre and gives H–Me", "ωB97M-V": -86.4, "PBE0-D3(BJ)": -82.5, "r²SCAN-D4": -90.0, "ωB97M(2)": -88.0, "CCSD(T)": -90.4}, {"member": "H2O, which leaves OH on the centre and gives H–Me", "ωB97M-V": -120.9, "PBE0-D3(BJ)": -114.9, "r²SCAN-D4": -126.9, "ωB97M(2)": -122.7, "CCSD(T)": -126.0}], "agreement": {"margin": 4.0, "all methods": {"on_each_member's_sign": {"agree": 3, "disagree": 0}, "on_each_pair's_order": {"agree": 3, "disagree": 0}}, "PBE0-D3(BJ) against ωB97M-V": {"on_each_member's_sign": {"agree": 3, "disagree": 0}, "on_each_pair's_order": {"agree": 3, "disagree": 0}, "mean_difference": 5.8, "mean_absolute_difference_as_percent_of_the_mean_size": 4.7, "mean_absolute_difference_in_changes_between_members_as_percent_of_their_mean_size": 4.9}, "r²SCAN-D4 against ωB97M-V": {"on_each_member's_sign": {"agree": 3, "disagree": 0}, "on_each_pair's_order": {"agree": 3, "disagree": 0}, "mean_difference": -5.57, "mean_absolute_difference_as_percent_of_the_mean_size": 4.6, "mean_absolute_difference_in_changes_between_members_as_percent_of_their_mean_size": 4.8}, "ωB97M(2) against ωB97M-V": {"on_each_member's_sign": {"agree": 3, "disagree": 0}, "on_each_pair's_order": {"agree": 3, "disagree": 0}, "mean_difference": -1.63, "mean_absolute_difference_as_percent_of_the_mean_size": 1.3, "mean_absolute_difference_in_changes_between_members_as_percent_of_their_mean_size": 0.4}, "CCSD(T) against ωB97M-V": {"on_each_member's_sign": {"agree": 3, "disagree": 0}, "on_each_pair's_order": {"agree": 3, "disagree": 0}, "mean_difference": -5.23, "mean_absolute_difference_as_percent_of_the_mean_size": 4.3, "mean_absolute_difference_in_changes_between_members_as_percent_of_their_mean_size": 3.6}}}, {"quantity": "the saddle point's enthalpy over the separate reactants at 298 K, in kJ/mol", "methods_and_checks": ["Single points, in Gaussian bases, on PBE0-D3(BJ) structures, with shared vibrational and spin–orbit terms. CCSD(T) is in a triple-zeta basis, with MP2's correction to quadruple zeta. A member may never have been made. The check that follows covers only the members that are marked as within it. A check on 9 measured activation energies (of β-hydride elimination from alkyls of B, Al and Ga, and of the decay of SiH4, Si2H6 and GeH4) missed its marks, as only 5 gave a saddle in PBE0. With ωB97M-V added for such saddles, 9 of the same cases give one, and ωB97M-V is off by a mean of 10 kJ/mol (6.3%), and most on Si2H6, whose saddle lies under its products. Its changes between like molecules are 83% off, and too few are clear for a verdict. Any complex of the two reactants isn't calculated here. Where a Lewis acid meets a base such as NH3 or H2O, the barrier from their complex can be higher by 100 kJ/mol or more."], "members": [{"member": "HF, which leaves F on the centre and gives H–Me", "note": "The saddle lies below the separate reactants, which first bind to each other.", "ωB97M-V": -18.1, "PBE0-D3(BJ)": -23.2, "r²SCAN-D4": -34.3, "ωB97M(2)": -12.7, "CCSD(T)": -13.1}, {"member": "NH3, which leaves NH2 on the centre and gives H–Me", "ωB97M-V": 15.9, "PBE0-D3(BJ)": 1.0, "r²SCAN-D4": -6.4, "ωB97M(2)": 19.3, "CCSD(T)": 17.6}, {"member": "H2O, which leaves OH on the centre and gives H–Me", "note": "The saddle lies below the separate reactants, which first bind to each other.", "ωB97M-V": -9.4, "PBE0-D3(BJ)": -19.2, "r²SCAN-D4": -30.0, "ωB97M(2)": -5.0, "CCSD(T)": -6.2}], "agreement": {"margin": 4.0, "all methods": {"on_each_member's_sign": {"agree": 2, "disagree": 1}, "on_each_pair's_order": {"agree": 2, "disagree": 0, "too_close_to_tell": 1}}, "PBE0-D3(BJ) against ωB97M-V": {"on_each_member's_sign": {"agree": 2, "disagree": 0, "too_close_to_tell": 1}, "on_each_pair's_order": {"agree": 2, "disagree": 0, "too_close_to_tell": 1}, "mean_difference": -9.93, "mean_absolute_difference_as_percent_of_the_mean_size": 68.7, "mean_absolute_difference_in_changes_between_members_as_percent_of_their_mean_size": 28.8}, "r²SCAN-D4 against ωB97M-V": {"on_each_member's_sign": {"agree": 2, "disagree": 1}, "on_each_pair's_order": {"agree": 3, "disagree": 0}, "mean_difference": -19.7, "mean_absolute_difference_as_percent_of_the_mean_size": 136.2, "mean_absolute_difference_in_changes_between_members_as_percent_of_their_mean_size": 17.9}, "ωB97M(2) against ωB97M-V": {"on_each_member's_sign": {"agree": 3, "disagree": 0}, "on_each_pair's_order": {"agree": 3, "disagree": 0}, "mean_difference": 4.4, "mean_absolute_difference_as_percent_of_the_mean_size": 30.4, "mean_absolute_difference_in_changes_between_members_as_percent_of_their_mean_size": 5.9}, "CCSD(T) against ωB97M-V": {"on_each_member's_sign": {"agree": 3, "disagree": 0}, "on_each_pair's_order": {"agree": 3, "disagree": 0}, "mean_difference": 3.3, "mean_absolute_difference_as_percent_of_the_mean_size": 22.8, "mean_absolute_difference_in_changes_between_members_as_percent_of_their_mean_size": 9.7}}}]}